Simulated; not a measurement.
{"material": "amorphous SiO₂/largely crystalline HfO₂ with an oxide layer of 75% Gd and 25% Mg", "family": "dipole layers between amorphous silica and largely crystalline hafnia", "design": {"dopant": "Gd", "codopant": "Mg", "share": 25}, "added_cations_1e14_per_cm2": {"Gd": 5.44, "Mg": 1.81}, "method": "Learned potentials made this structure. NEP89 quenched the two films, and PET-MAD relaxed them, and then, with every mass set to 25 u, melted the middle of the stack at 5000 K, held it at 3200 K for 4.5 ps, cooled it to 1400 K in 9 ps and then to 100 K, and relaxed it. r²SCAN in VASP at 420 eV (PAW, Γ point, dipole correction) then relaxed it for up to 12 steps, towards 0.12 eV/Å. Atoms tagged 0 stayed where the potentials put them, and those tagged 2 moved as one body. A threshold shift is the vacuum step of a blank, which is the same stack with a layer of HfO₂, less this stack's. The learned potential is poor for open 4f shells, so it melted Y in place of Gd, and only the DFT relaxation tells the two apart. There Gd is trivalent, with its 4f electrons held in the core, so their levels are left out of the gap. Our DFT code has no PAW file of Eu, Gd or Yb with 4f in the core, so VASP calculated these cells. The undoped ones are our DFT code's.", "check_against_measurements": "This method missed its check: for six elements, differences between mean shifts were 0.32 V off, where 0.25 was allowed and predicting no change gives 0.44. That supports a large change's direction, and not its size. The other quantities are unchecked. Measured with Gd alone, in other stacks: about −0.35 V from a cap of unknown dose, though +0.11 V without the gate's silicon overlayer (Caraveo-Frescas et al., Applied Physics Letters, 2012).", "limits": "There is no silicon channel, gate metal or fixed charge, and the layer was put at the interface by hand. The potentials have no explicit long-range electrostatics. PET-MAD's energies favour large dipoles more than r²SCAN's do, so it probably exaggerates differences between layers. The slab's free faces can set its gap. The melt's height is fixed by an assumed volume for each oxide, which the added thickness mostly repeats.", "note": "This is one small glass. Its step scatters from glass to glass by 0.6 to 1.2 V, depending on the layer, so only the mean of many is a prediction. A state's shares are of its weight inside VASP's PAW spheres, and another division would give other shares.", "zero_of_the_shifts": "The blank only adds HfO₂ to HfO₂, which should shift nothing, yet its vacuum step lies 0.26 ± 0.05 V from that of the stack with no layer, for an unknown cause. So the zero of these shifts is unsure by about that much, and those from the blank were mostly more negative than the measured ones.", "threshold_shift_of_all_cells_V": {"mean": -0.456, "standard_error": 0.075, "cells": 126, "mean_from_the_stack_with_no_layer": -0.186}, "r2SCAN": {"vacuum_step_hafnia_less_silica_eV": 0.582, "slab_gap_eV": 3.678, "highest_filled_state_shares": {"O": 0.91, "Si": 0.0, "Hf": 0.05, "Gd": 0.04, "Mg": 0.0}, "lowest_empty_state_shares": {"O": 0.54, "Si": 0.42, "Hf": 0.0, "Gd": 0.04, "Mg": 0.0}, "threshold_shift_V": -2.209, "largest_force_left_eV_per_angstrom": 0.207, "dopants": {"Gd": {"effective_coordination_number": 4.87, "oxygen_bond_angstrom": 2.245, "share_of_its_oxygens_on_Si": 0.33, "share_of_its_oxygens_on_Hf": 0.62}, "Mg": {"effective_coordination_number": 4.4, "oxygen_bond_angstrom": 2.045, "share_of_its_oxygens_on_Si": 0.43, "share_of_its_oxygens_on_Hf": 0.57}}, "Si_O_Si_bridges": 43, "oxygens_on_one_Si": 9, "O_O_bonds": 0}, "structure_from_the_learned_potentials": {"cell_angstrom": [10.5, 10.5, 29.0], "elements": "O O O Si O Si Si Si O O O O O O Si O Si Si O O O O O O Si O Si O O Si Si Si O Si O O O Si Si O O O O O O O O Si O O O Si O Si O O O O O O Si O Si O Si O Si O Si O Si O O O O O O O Hf O O O O O O Hf Hf Hf O Hf O Hf O O Hf O O O O O O O O O O Hf O O Hf O O O O Hf O Hf Hf O O O O Hf O Hf O O Hf O O O Hf Hf O O Hf Hf Hf Hf O Hf Hf O O Hf O O Gd Mg O Gd O O O Gd Gd Gd O O O O Mg Gd O", "tags": "1010001111111110011110001100010101011111001110111010111000000010011100001121121121221222111112221212112112221122111122222121122111112122222122211111111111111111111", "positions_angstrom": [[5.863, 7.057, 11.564], [4.009, 0.845, 5.771], [1.428, 4.206, 12.186], [4.506, 9.771, 5.886], [3.148, 3.468, 6.238], [2.521, 4.906, 6.835], [3.791, 5.003, 9.71], [9.058, 2.99, 9.296], [4.226, 10.07, 11.905], [6.688, 4.657, 12.306], [9.248, 4.22, 12.295], [1.575, 10.021, 12.155], [2.88, 5.976, 10.633], [6.742, 6.769, 14.083], [6.938, 0.872, 13.539], [4.399, 2.02, 8.131], [7.486, 9.611, 6.077], [4.019, 2.027, 9.741], [3.012, 1.536, 13.073], [2.82, 1.07, 10.321], [6.815, 10.496, 12.165], [7.993, 0.663, 5.936], [10.472, 0.589, 6.321], [8.596, 8.468, 5.663], [5.572, 0.074, 11.146], [7.86, 6.309, 10.065], [9.773, 7.464, 6.219], [3.448, 8.718, 5.175], [9.188, 4.302, 8.348], [2.831, 0.474, 11.859], [3.411, 1.947, 6.834], [5.944, 6.048, 12.884], [0.634, 7.739, 5.33], [0.09, 4.275, 11.409], [2.069, 1.305, 7.492], [1.172, 7.508, 16.848], [1.698, 7.488, 12.467], [9.042, 6.998, 10.963], [1.602, 6.891, 10.99], [7.869, 3.021, 10.428], [2.666, 6.396, 6.127], [0.243, 10.16, 8.716], [9.444, 8.373, 10.208], [3.548, 3.498, 10.265], [0.067, 5.98, 10.837], [9.349, 5.873, 6.146], [5.912, 9.741, 9.837], [1.469, 8.897, 13.376], [1.431, 7.95, 9.775], [8.902, 1.745, 8.214], [5.325, 1.609, 10.621], [9.834, 4.478, 6.86], [5.386, 5.172, 9.837], [7.798, 3.548, 11.998], [10.428, 3.182, 10.2], [1.863, 9.152, 7.015], [10.144, 7.732, 7.796], [6.03, 9.548, 5.305], [9.42, 3.087, 6.055], [0.948, 4.583, 7.009], [9.185, 1.55, 6.614], [3.348, 5.159, 8.192], [6.233, 6.532, 10.074], [7.209, 9.273, 7.64], [2.166, 7.961, 5.901], [7.632, 2.354, 13.116], [0.087, 8.59, 9.096], [4.514, 5.524, 13.363], [1.078, 0.036, 7.376], [4.611, 9.432, 7.484], [5.838, 8.989, 8.438], [5.655, 7.423, 8.827], [3.286, 2.65, 18.145], [3.442, 6.264, 18.569], [1.723, 4.245, 23.773], [5.74, 2.406, 18.17], [8.441, 7.836, 19.703], [4.162, 0.736, 23.823], [9.737, 0.712, 18.626], [8.342, 0.743, 20.07], [1.758, 2.498, 21.816], [2.51, 4.137, 15.044], [1.722, 0.745, 23.769], [6.974, 7.74, 23.774], [0.558, 0.682, 20.23], [5.599, 4.239, 22.3], [0.351, 4.242, 22.297], [8.267, 5.988, 23.397], [0.521, 4.171, 20.182], [7.134, 2.419, 19.644], [5.8, 7.916, 20.188], [1.611, 5.753, 19.479], [5.919, 4.187, 20.154], [4.164, 4.238, 23.824], [5.599, 0.737, 22.301], [9.412, 0.741, 23.825], [8.458, 2.105, 17.864], [1.76, 9.49, 21.815], [8.637, 9.656, 18.018], [9.415, 4.24, 23.823], [0.696, 9.825, 17.99], [0.963, 7.713, 19.997], [9.73, 2.493, 22.007], [4.75, 4.727, 16.674], [8.399, 4.07, 19.478], [8.266, 9.488, 23.399], [9.736, 9.493, 22.01], [4.482, 2.488, 22.01], [7.203, 9.511, 19.65], [3.042, 4.284, 19.996], [7.009, 5.99, 21.814], [9.734, 5.99, 22.004], [3.283, 9.131, 18.395], [4.586, 4.227, 18.579], [6.36, 6.195, 18.331], [9.735, 4.039, 17.825], [8.264, 2.49, 23.4], [4.484, 9.487, 22.007], [7.01, 9.484, 21.816], [6.974, 4.242, 23.77], [1.724, 7.739, 23.767], [4.431, 0.751, 18.303], [1.76, 5.987, 21.811], [9.823, 7.888, 17.721], [1.337, 4.733, 17.626], [4.484, 5.988, 22.007], [0.348, 0.744, 22.3], [5.788, 0.736, 20.147], [3.06, 0.773, 19.795], [0.559, 2.318, 18.279], [1.822, 9.576, 19.703], [1.945, 2.573, 19.756], [9.416, 7.738, 23.82], [10.247, 2.788, 15.933], [0.351, 7.739, 22.295], [5.602, 7.737, 22.3], [3.015, 5.987, 23.396], [3.014, 2.489, 23.398], [4.164, 7.737, 23.824], [7.693, 5.983, 19.773], [3.015, 9.486, 23.398], [7.008, 2.488, 21.817], [6.971, 0.739, 23.77], [4.836, 7.796, 18.321], [0.061, 8.874, 14.093], [8.8, 7.22, 12.471], [3.256, 3.797, 13.124], [3.871, 0.313, 14.572], [2.621, 9.208, 14.492], [8.507, 8.411, 14.262], [5.825, 9.649, 18.104], [8.017, 0.194, 14.523], [4.702, 7.409, 16.397], [6.589, 5.97, 16.147], [8.26, 2.368, 15.675], [1.877, 2.628, 16.398], [9.665, 6.002, 18.518], [8.18, 4.407, 16.481], [3.275, 0.61, 16.47], [8.557, 7.5, 16.251], [2.171, 9.268, 16.562], [2.874, 5.99, 16.25], [5.584, 1.19, 14.303]]}, "structure_after_r2SCAN": {"cell_angstrom": [10.5, 10.5, 29.0], "elements": "O O O Si O Si Si Si O O O O O O Si O Si Si O O O O O O Si O Si O O Si Si Si O Si O O O Si Si O O O O O O O O Si O O O Si O Si O O O O O O Si O Si O Si O Si O Si O Si O O O O O O O Hf O O O O O O Hf Hf Hf O Hf O Hf O O Hf O O O O O O O O O O Hf O O Hf O O O O Hf O Hf Hf O O O O Hf O Hf O O Hf O O O Hf Hf O O Hf Hf Hf Hf O Hf Hf O O Hf O O Gd Mg O Gd O O O Gd Gd Gd O O O O Mg Gd O", "tags": "1010001111111110011110001100010101011111001110111010111000000010011100001121121121221222111112221212112112221122111122222121122111112122222122211111111111111111111", "positions_angstrom": [[5.843, 7.017, 11.517], [4.009, 0.845, 5.771], [1.457, 4.19, 12.12], [4.506, 9.771, 5.886], [3.148, 3.468, 6.238], [2.521, 4.906, 6.835], [3.801, 4.978, 9.7], [9.05, 2.984, 9.29], [4.209, 9.99, 11.844], [6.652, 4.607, 12.291], [9.244, 4.19, 12.261], [1.553, 9.874, 12.02], [2.902, 5.958, 10.613], [6.759, 6.728, 14.001], [6.928, 0.835, 13.451], [4.399, 2.02, 8.131], [7.486, 9.611, 6.077], [4.001, 1.995, 9.734], [2.922, 1.388, 13.036], [2.806, 1.015, 10.271], [6.835, 10.441, 12.087], [7.993, 0.663, 5.936], [10.472, 0.589, 6.321], [8.596, 8.468, 5.663], [5.554, 0.052, 11.133], [7.864, 6.276, 10.035], [9.773, 7.464, 6.219], [3.448, 8.718, 5.175], [9.188, 4.302, 8.348], [2.79, 0.364, 11.795], [3.411, 1.947, 6.834], [5.908, 6.024, 12.847], [0.634, 7.739, 5.33], [0.097, 4.238, 11.389], [2.069, 1.305, 7.492], [1.314, 7.271, 16.653], [1.617, 7.375, 12.442], [9.05, 6.957, 10.94], [1.586, 6.823, 10.953], [7.846, 3.023, 10.393], [2.666, 6.396, 6.127], [0.243, 10.16, 8.716], [9.441, 8.347, 10.2], [3.526, 3.47, 10.234], [0.058, 5.922, 10.766], [9.349, 5.873, 6.146], [5.893, 9.786, 9.792], [1.443, 8.806, 13.301], [1.43, 7.903, 9.745], [8.902, 1.745, 8.214], [5.281, 1.605, 10.661], [9.834, 4.478, 6.86], [5.399, 5.132, 9.791], [7.788, 3.525, 11.97], [10.422, 3.14, 10.184], [1.863, 9.152, 7.015], [10.144, 7.732, 7.796], [6.03, 9.548, 5.305], [9.42, 3.087, 6.055], [0.948, 4.583, 7.009], [9.185, 1.55, 6.614], [3.348, 5.159, 8.192], [6.241, 6.497, 10.042], [7.209, 9.273, 7.64], [2.166, 7.961, 5.901], [7.66, 2.293, 13.039], [0.089, 8.585, 9.104], [4.474, 5.517, 13.326], [1.078, 0.036, 7.376], [4.611, 9.432, 7.484], [5.838, 8.989, 8.438], [5.655, 7.423, 8.827], [3.507, 2.39, 17.978], [3.622, 6.006, 18.386], [1.926, 3.969, 23.554], [5.962, 2.145, 17.966], [8.621, 7.577, 19.482], [4.365, 0.46, 23.604], [9.934, 0.453, 18.469], [8.525, 0.473, 19.886], [1.961, 2.222, 21.597], [2.595, 3.94, 14.864], [1.925, 0.468, 23.55], [7.178, 7.463, 23.555], [0.757, 0.41, 20.036], [5.803, 3.963, 22.081], [0.554, 3.965, 22.078], [8.471, 5.712, 23.178], [0.722, 3.895, 19.955], [7.336, 2.168, 19.463], [6.007, 7.65, 19.981], [1.824, 5.492, 19.305], [6.102, 3.888, 19.963], [4.368, 3.962, 23.605], [5.802, 0.461, 22.082], [9.616, 0.464, 23.606], [8.685, 1.886, 17.76], [1.963, 9.213, 21.596], [8.825, 9.415, 17.836], [9.618, 3.964, 23.604], [0.872, 9.562, 17.826], [1.151, 7.448, 19.787], [9.934, 2.216, 21.788], [4.906, 4.432, 16.471], [8.596, 3.822, 19.357], [8.469, 9.211, 23.18], [9.939, 9.217, 21.791], [4.686, 2.211, 21.791], [7.391, 9.256, 19.448], [3.244, 4.023, 19.801], [7.213, 5.714, 21.595], [9.937, 5.714, 21.785], [3.453, 8.83, 18.225], [4.782, 3.993, 18.395], [6.476, 5.863, 18.192], [9.973, 3.796, 17.737], [8.468, 2.213, 23.181], [4.688, 9.21, 21.788], [7.214, 9.208, 21.598], [7.177, 3.966, 23.551], [1.927, 7.462, 23.548], [4.65, 0.511, 18.141], [1.964, 5.71, 21.592], [10.001, 7.635, 17.593], [1.533, 4.482, 17.464], [4.688, 5.711, 21.788], [0.552, 0.467, 22.081], [5.978, 0.476, 19.931], [3.248, 0.498, 19.586], [0.776, 2.037, 18.108], [2.011, 9.314, 19.515], [2.165, 2.306, 19.562], [9.619, 7.462, 23.601], [10.414, 2.584, 15.816], [0.555, 7.463, 22.076], [5.806, 7.461, 22.081], [3.219, 5.711, 23.177], [3.218, 2.213, 23.18], [4.368, 7.461, 23.605], [7.88, 5.719, 19.586], [3.219, 9.21, 23.179], [7.211, 2.212, 21.598], [7.175, 0.462, 23.551], [5.008, 7.538, 18.157], [0.04, 8.905, 14.017], [8.845, 7.145, 12.452], [3.356, 3.654, 12.978], [3.921, 0.119, 14.432], [2.65, 9.064, 14.353], [8.484, 8.338, 14.281], [6.006, 9.384, 17.915], [7.947, 0.119, 14.464], [4.89, 7.162, 16.245], [6.747, 5.687, 16.001], [8.399, 2.207, 15.61], [2.07, 2.363, 16.218], [9.863, 5.751, 18.372], [8.382, 4.211, 16.433], [3.455, 0.331, 16.337], [8.699, 7.242, 16.154], [2.314, 9.038, 16.432], [3.025, 5.792, 16.034], [5.512, 1.161, 14.073]]}, "run_times": ["melt and quench of 2 cells with the learned potential PET-MAD, 64 runs (163 atoms): 2,871 to 4,697 s each on 4 vCPUs (AMD EPYC).", "r²SCAN relaxation in VASP, 126 runs (163 atoms): 988 to 4,144 s each on 16 vCPUs (AMD EPYC, Intel Xeon).", "HSE06 single point in VASP, 4 runs (163 atoms): 1,244 to 1,640 s each on 16 vCPUs (AMD EPYC, Intel Xeon)."]}